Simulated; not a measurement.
{"formula": "CdZnS2", "space_group": "Pna2_1", "property": "point defect", "of": {"defect": "F on S's site", "site": ["S", "4a", 0.0678, 0.6115, 0.6402]}, "method": {"name": "HSE06 supercell at one k-point, with the atoms held where r²SCAN left them after a search in PBEsol, and corrected for its size", "program": "VASP 6.6.1, with our DFT code for the band gap and the permittivities, and pydefect 0.10.1 for the correction"}, "notes": ["Only the nearest neighbours are listed, so longer bonds may be left out.", "The remaining notes are on the crystal's structure and ground state.", "The gap in r²SCAN is typically 20 to 30% too narrow, by our tests."], "caution": "Some of these results are doubtful; see the notes after them.", "values": {"host_band_gap_eV": 2.69, "stable_charges": null, "transition_levels": [{"charges": "+1/-1", "above_valence_band_eV": null, "below_conduction_band_eV": null}]}, "structure": {"cell": {"a": 6.866, "b": 7.988, "c": 6.5}, "sites": [["Cd", "4a", 0.0876, 0.1235, 0], ["Zn", "4a", 0.0781, 0.6261, -0.0003], ["S", "4a", 0.0678, 0.6115, 0.6402], ["S", "4a", 0.097, 0.1386, 0.6083]], "relaxed_in": "r²SCAN", "starting_structure": "a calculated one from the Alexandria database"}, "ground_state": {"method": "r²SCAN", "program": "our DFT code", "energy_above_hull_meV_per_atom": 6, "magnetic_order": "none"}, "notes_on_the_results": {"notes": ["Charges from +1 to −1 were calculated, in a supercell of 48 atoms whose images lie 9.5 Å apart. There, at one mean-value k-point, away from Γ, VASP relaxed 14 defect structures with PBEsol, and then, with r²SCAN, the best at each charge that the defect held. A relaxation stops, often at its first step in the second functional, once it is predicted to gain under 4 meV more in the first or 8 meV in the second, and that gain is counted. One that runs out of steps may have up to 50 meV left. The size correction (after Kumagai and Oba) uses a static permittivity of 8.6 to 9.2 by axis. Of two sites it is on the one that is lowest at a charge of +1, by 0.07 eV in PBEsol. Its other charges were started only there, and on another site its levels may differ.", "VASP then ran HSE06 on four of the defect's structures and on the perfect cell, with the atoms held. Those are the states that were stable in r²SCAN or might become so, and the hybrid hasn't tested any other charge. The valence-band top is the perfect cell's highest level, moved by r²SCAN's step from its k-point to the true top, and the gap of 2.7 eV is HSE06's by our DFT code.", "As the Fermi level rises through the gap, the defect's charge seems to go from +1 to −1. (+1/−1) isn't settled: at a charge of 0, the study in r²SCAN, with self-interaction taken out, traps its electron, and the hybrid binds it less than that study does, and by under 0.6 eV if at all, on a structure from that study. Whatever that state's energy, the charges +1 and −1 cross 2.28 eV above the valence-band top and 0.41 eV below the conduction-band bottom, so the donor level is at least that deep. The charge of −1 may not be stable at all, since the state at a charge of 0 may lie lower.", "Counting from the valence-band top, the study from r²SCAN's energies, in the same gap, has (+1/0) at 2.12 eV; (0/−1) at 2.23 eV. That study's energy at a charge of 0 isn't plain r²SCAN's, whose self-interaction tends to spread a carrier. The trapped electron's energy is taken from its orbital, as calculated in the same structure without that carrier. Not all of that study's levels are settled.", "At a charge of +1, it has 1 Zn at 2.13 Å and 2 Cd at 2.38 Å, where S had 2 Zn at 2.34 Å and 2 Cd at 2.54 Å (of which 1 Zn is now 3.46 Å away), and lies 0.6 Å off the site. At a charge of −1, it has 2 Zn at 2.00 Å, where S had 2 Zn at 2.34 Å and 2 Cd at 2.54 Å (of which 2 Cd are now 2.88 Å away), and lies 1.1 Å off the site.", "With self-interaction taken out, the study in r²SCAN traps an electron 0.57 eV from the conduction-band bottom, at a charge of 0. Methods can differ by half an eV or more on such a carrier, even on one structure.", "These further numbers aren't settled. A state at a charge of 0 isn't counted, since a carrier is bound less than in r²SCAN with its self-interaction taken out. If it is counted, then by HSE06's own states, at +1, 0 and −1, the metastable (+1/0) lies 0.23 eV below the conduction-band bottom.", "HSE06 often makes so wide a gap too narrow, by a few tenths of an eV or, in the widest, by over 2 eV, so levels may lie further from one edge or both than is given, and one just inside the true gap may be missed."], "on_the_method": {"known_error": "Twenty donors' levels were 0.13 eV from measured ones on average, but the eight deeper than 0.1 eV were 0.3 off and the worst 1.2."}}, "run_times": {"this_property": ["Our DFT code, r²SCAN single point (16 atoms, 36 k-points): 22 s on 4 vCPUs (AMD EPYC).", "Our DFT code, HSE06 single point (16 atoms, 36 k-points): 91 s on 16 vCPUs (AMD EPYC).", "Our DFT code, r²SCAN single point with band energies (16 atoms, 54 k-points, bands at 4 k-points): 28 s on 4 vCPUs (AMD EPYC).", "Our DFT code, r²SCAN DFPT Γ-point phonons, permittivity and Born charges with their ground state (16 atoms, 48 k-points, 150-point k-mesh for the density and further k-points of its own for the field's response): 2.8 min on 16 vCPUs (AMD EPYC).", "pydefect, finite-size charge corrections, 20 runs: 2 to 3 s each on 4 vCPUs (AMD EPYC), summing to 48 s.", "Its runs, timed or not, include those on the perfect crystal, and the semilocal search for the defect's structures."]}}